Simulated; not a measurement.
{"formula": "SrAu2Sn2", "space_group": "I4/mmm", "property": "electric field gradients and quadrupole couplings", "method": {"name": "r²SCAN", "program": "dft", "known_error": "These runs use's own PAW data, which differ from the ground state's."}, "notes": ["The gradients are for atoms at rest. Vzz is the tensor's principal value of largest size. A coupling is the size of eQVzz/h, for the isotope's tabulated quadrupole moment Q (Stone, IAEA, INDC(NDS)-0833, 2021).", "Spin–orbit coupling is left out, which can move the gradients at and beside Au and Sn. In our tests it moved some heavy elements' by next to nothing, and Bi's in Bi₂Se₃ by over half."], "caution": "Some of these results are doubtful; see the notes after them.", "values": {"sites": {"Sr": {"Vzz_1e21_V_per_m2": 4.22, "asymmetry": 0.0, "isotope": "87Sr", "quadrupole_coupling_size_MHz": 31.1, "highest_NQR_line_MHz": 5.18}, "Au": {"Vzz_1e21_V_per_m2": -12.0, "asymmetry": 0.0, "Vzz_axis": "along c (towards a neighbouring Au)", "isotope": "197Au", "quadrupole_coupling_size_MHz": 159, "highest_NQR_line_MHz": 79.5}, "Sn": {"Vzz_1e21_V_per_m2": -11.8, "asymmetry": 0.0}}}, "structure": {"cell": {"a": 4.613, "c": 11.92}, "sites": [["Sr", "2a", 0, 0, 0], ["Au", "4e", 0, 0, 0.3859], ["Sn", "4d", 0, 0.5, 0.25]], "relaxed_in": "r²SCAN", "starting_structure": "a calculated one from the Alexandria database"}, "ground_state": {"method": "r²SCAN", "program": "dft", "energy_above_hull_meV_per_atom": 48, "magnetic_order": "none"}, "notes_on_the_results": {"notes": ["By Löwdin's projections in the DFT code, Au's d orbitals hold 9.64 electrons, and dxy + dx²−y² − (dxz + dyz)/2 − dz² is −0.03, with z along the axis of Vzz. These counts move charge from anions to cations, so they compare only between sites with like neighbours, and to about 0.03 electron. A positive imbalance makes Vzz more positive, but uneven p orbitals, which aren't counted, often outweigh it.", "The gradient at Au is less sure than the known error says. Those of linear gold(I) were 11 to 38% too small, and those of square-planar gold(III) up to 1.9 mm/s off, most of all where the measured one is near zero.", "At Sr and Sn, a coarser mesh of k-points may change the gradient by up to a quarter, or by 0.04 × 10²¹ V/m² where it is small.", "The remaining notes are on the crystal's structure and ground state.", "The crystal lies 48 meV per atom above another structure of this formula, one from the Materials Project in space group P4/nmm."]}, "run_times": {"this_property": ["r²SCAN single point with electric field gradients (5 atoms, 3,087 k-points): 86 s on 4 vCPUs (Intel Xeon).", "r²SCAN single point with electric field gradients on a coarser k-mesh as a check (5 atoms, 1,600 k-points): 31 s on 4 vCPUs (Intel Xeon).", "r²SCAN single point (5 atoms, 800 k-points): 31 s on 4 vCPUs (Intel Xeon).", "Together these used 9.9 vCPU-minutes."]}}